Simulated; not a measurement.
{"formula": "CsKS3", "space_group": "Cmc2_1", "property": "Bader charges", "method": {"name": "r²SCAN+rVV10, with Bader's analysis of the density", "program": "our DFT code", "known_error": "In our tests on over 100 crystals, our DFT code's and VASP's mean charges of an element differed by 0.01 e in the median, and by about 0.3 e at most, in perchlorates, where our DFT code's match a calculation with all the electrons."}, "notes": ["Sites are numbered by element in the order of the structure's list, and are given only where an element's atoms differ by 0.05 e or more.", "A Bader charge is not an oxidation state: in a salt it's usually smaller, and in an alloy it also counts how the atoms share the space.", "Our own script averages the atoms' charges, and gives any maximum of the density on a bond between two like atoms of a non-metal or metalloid to those atoms.", "The remaining notes are on the crystal's structure and ground state.", "The gap in r²SCAN+rVV10 is typically 20 to 30% too narrow, by our tests."], "values": {"mean_charges_e": {"Cs": 0.79, "K": 0.83, "S": -0.54}, "charges_of_unlike_sites_e": {"S1": -0.21, "S2": -0.7}, "mean_basin_volumes_Å3": {"Cs": 35.4, "K": 21.9, "S": 30.5}}, "structure": {"cell": {"a": 7.742, "b": 10.09, "c": 7.626}, "sites": [["Cs", "4a", 0, 0.0584, 0], ["K", "4a", 0, 0.3944, 0.2217], ["S", "4a", 0, 0.2941, 0.6752], ["S", "8b", 0.2138, 0.3353, 0.8327]], "relaxed_in": "r²SCAN+rVV10", "starting_structure": "a calculated one, made by putting other elements into a structure from the Materials Project or the Crystallography Open Database and relaxing it with the learned potential PET-OMat"}, "ground_state": {"method": "r²SCAN+rVV10", "program": "our DFT code", "energy_above_hull_meV_per_atom": 0, "magnetic_order": "none"}, "run_times": {"this_property": ["Our DFT code, r²SCAN+rVV10 single point with Bader charges (10 atoms, 128 k-points): 14 s on 4 vCPUs (AMD EPYC)."]}}